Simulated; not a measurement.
{"formula": "K2EuGeSe5", "space_group": "P2_1/c", "property": "band gap", "method": {"name": "HSE06, without phonons or spin–orbit coupling", "program": "our DFT code", "known_error": "In our tests on three rock-salt chalcogenides of divalent europium, HSE06's gap was 1 to 1.5 eV narrower than the measured one, and we have no test on its other compounds."}, "notes": ["With divalent europium this gap depends on the code: VASP's is usually about 0.3 eV narrower than our DFT code's.", "HSE06's band edges were sought on its k-mesh, at points where the ground state's bands lie at or near their edges, and where its own levels pointed to a narrower gap. So a place that symmetry doesn't fix is usually taken from those bands, and is only rough.", "HSE06 with spin–orbit coupling isn't set up here for magnets.", "Coordinates of k are in the reciprocal axes of the conventional cell.", "The remaining notes are on the crystal's structure and ground state.", "r²SCAN can make the volume of a compound of divalent Eu 5% too small.", "r²SCAN puts europium's filled 4f states too high, so the real gap may be much wider than r²SCAN's.", "r²SCAN+rVV10 can choose the wrong magnetic order, or give one to a crystal that really has none."], "caution": "The crystal's structure or ground state is in some doubt; see the notes after the results.", "structure": {"cell": {"a": 11.747, "b": 9.885, "c": 8.801, "beta": 90.51}, "sites": [["K", "4e", 0.0417, 0.2042, 0.0223], ["K", "4e", 0.1985, 0.5496, 0.8705], ["Eu", "4e", 0.4844, 0.2283, 0.1029], ["Ge", "4e", 0.2525, 0.0175, 0.7985], ["Se", "4e", 0.0687, 0.5123, 0.1979], ["Se", "4e", 0.2531, 0.6425, 0.5037], ["Se", "4e", 0.2894, 0.2425, 0.8662], ["Se", "4e", 0.4066, 0.537, 0.1355], ["Se", "4e", 0.4181, 0.5649, 0.67]], "relaxed_in": "r²SCAN+rVV10", "starting_structure": "a measured one from the Crystallography Open Database"}, "values": {"band_gap_eV": 1.66, "gap_type": "direct", "valence_top_at": "near k = (0.18, 0, 0.29)", "conduction_bottom_at": "near k = (0.18, 0, 0.29)", "least_direct_gap_eV": 1.66, "band_gap_with_spin_orbit_eV": null}, "measured": ["Measured: band gap 1.84 eV (monoclinic)."], "ground_state": {"method": "r²SCAN+rVV10", "program": "our DFT code", "energy_above_hull_meV_per_atom": 17, "band_gap_eV": 0.28, "magnetic_order": "ferromagnetic", "kind_of_order_is_decided_in_this_method": false}, "notes_on_the_results": {"notes": ["Both edges belong to the majority spin.", "The valence bands are as high at the zone-boundary point k = (0, 0.5, 0), to within 0.01 eV.", "The remaining notes are on the crystal's structure and ground state.", "The magnetic order is undecided, since the lowest states are too close to rank with confidence."]}, "run_times": {"this_property": ["Our DFT code, HSE06 single point with band energies (36 atoms, 4 k-points, bands at 7 k-points, spin-polarised): 5.0 min on 32 vCPUs (Intel Xeon)."]}}